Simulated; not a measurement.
{"formula": "Ho2SiO4Se", "space_group": "Pbcm", "property": "orbital make-up of the electronic states", "method": {"name": "r²SCAN, with Löwdin's projections of the states", "program": "our DFT code", "known_error": "In our tests on 61 crystals, our DFT code and VASP agreed within 0.05 eV on a centre and 1 point on a share nine times in ten, but another choice of orbitals often changes a share by 10 to 60% of itself, and typically moves a centre by 0.1 eV, or by 0.3 for an early metal's d and 0.7 for a metal's p."}, "notes": ["Our DFT code projects the states on free atoms' orbitals, made orthogonal by Löwdin's method, and our own script averages over energy, so counts and shares are approximate.", "A shell's centre is the mean energy of the middle 80% of its filled states, over all its element's atoms, and its marks are the means around their 10% and 90% points. Its count includes its share of the bonds, so a formally empty shell has one too.", "What a shell has below the lowest energy that is counted, as in the 2s bands of N, O and F, is left out, so its count can be short.", "Energies are from the valence-band top, and states are counted down to −12 eV. A shell may have gaps between its marks, so its centre is a mean and needn't be a level. Weight in a distant band can pull a mark far out, and the centre too.", "The shares of the highest filled and the lowest empty state are means over any states that are degenerate with them. Those within 0.3 eV can differ, since a flatter band nearby can outweigh that state.", "The rest of the states lies in shells that aren't named, such as most elements' outer s, or in no orbital, as between the atoms. Most metals' empty p shells aren't projected on, so their neighbours' counts and shares take in part of that weight.", "The d shell of Ho is wide enough to take in part of the neighbours' states, so its weight in the filled states can be too high.", "These states are calculated without spin–orbit coupling, which would split Se 4p.", "The remaining notes are on the crystal's structure and ground state.", "Ho is calculated as trivalent, with its 4f electrons held in the core, so their moment and levels are left out. Its PAW file is pslibrary's, regenerated with an added f projector that was set by agreement with VASP.", "The gap in r²SCAN is usually too narrow, but the 4f levels that are left out, above all Pr's and Tb's, can really lie inside a wide gap, and make the real one narrower still."], "structure": {"cell": {"a": 5.971, "b": 6.891, "c": 10.724}, "sites": [["Ho", "4c", 0.1079, 0.25, 0], ["Ho", "4d", 0.3684, 0.5283, 0.25], ["Si", "4c", 0.6125, 0.25, 0], ["O", "8e", 0.2236, 0.5682, 0.0319], ["O", "8e", 0.4451, 0.2407, 0.6208], ["Se", "4d", 0.0756, 0.8731, 0.25]], "relaxed_in": "r²SCAN", "starting_structure": "a calculated one from the Materials Project"}, "values": {"filled_shells": {"Ho 5d": {"electrons_per_atom": 1.3, "centre_eV": -4.77, "lower_mark_eV": -7.8, "upper_mark_eV": -1.7}, "Si 3p": {"electrons_per_atom": 0.8, "centre_eV": -7.02, "lower_mark_eV": -7.7, "upper_mark_eV": -5.6}, "O 2p": {"electrons_per_atom": 5.0, "centre_eV": -5.43, "lower_mark_eV": -7.8, "upper_mark_eV": -3.7}, "Se 4p": {"electrons_per_atom": 4.8, "centre_eV": -1.85, "lower_mark_eV": -3.6, "upper_mark_eV": -0.7}}, "shares_within_0.3_eV_of_the_valence_band_top_percent": {"Se 4p": 85, "Ho 5d": 9, "O 2p": 3, "the rest": 3}, "shares_within_0.3_eV_of_the_conduction_band_bottom_percent": {"Ho 5d": 79, "O 2p": 4, "Se 4p": 1, "Si 3p": 1, "the rest": 15}, "shares_of_the_highest_filled_state_percent": {"Se 4p": 85, "Ho 5d": 9, "O 2p": 4, "the rest": 2}, "shares_of_the_lowest_empty_state_percent": {"Ho 5d": 80, "O 2p": 5, "the rest": 15}}, "ground_state": {"method": "r²SCAN", "program": "our DFT code", "energy_above_hull_meV_per_atom": 0, "magnetic_order_without_4f_moments": "none"}, "run_times": {"this_property": ["Our DFT code, r²SCAN single point with density of states (32 atoms, 60 k-points, 480-point k-mesh for the density of states): 64 s on 16 vCPUs (AMD EPYC)."]}}